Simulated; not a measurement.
{"formula": "Ba3Bi2MnO9", "space_group": "P-3m1", "property": "band gap", "method": {"name": "HSE06, without phonons or spin–orbit coupling", "program": "dft", "known_error": "In our tests HSE06 left no gap in two magnets that are measured to have one of about 1 eV or more."}, "notes": ["The calculation keeps the crystal's symmetry, so it could miss a gap that needs orbitals or charges to order, or atoms to pair.", "The remaining notes are on the crystal's structure and ground state.", "A non-collinear magnetic order, of which none was calculated, may be lower.", "r²SCAN+U can choose the wrong magnetic order, or give one to a crystal that really has none."], "caution": "The crystal's structure or ground state is in some doubt; see the notes after the results.", "values": {"band_gap_eV": 0.0, "sizes_of_the_largest_moments_within_atomic_spheres_μB": {"Mn": 3.3}}, "structure": {"cell": {"a": 5.937, "c": 7.298}, "sites": [["Ba", "1a", 0, 0, 0], ["Ba", "2d", "1/3", "2/3", 0.3386], ["Bi", "2d", "1/3", "2/3", 0.8199], ["Mn", "1b", 0, 0, 0.5], ["O", "3e", 0.5, 0, 0], ["O", "6i", 0.1585, 0.8415, 0.6577]], "relaxed_in": "r²SCAN+U (U = 1.7 eV on Mn)", "starting_structure": "a calculated one from the Open Quantum Materials Database"}, "ground_state": {"method": "r²SCAN+U", "program": "dft", "energy_above_hull_meV_per_atom": 41, "band_gap_eV": 0.0, "band_gap_with_spin_orbit_eV": 0.0, "magnetic_order": "antiferromagnetic"}, "notes_on_the_results": {"notes": ["The remaining notes are on the crystal's structure and ground state.", "The crystal's relaxation began in space group P-3c1 with 30 atoms in the primitive cell, and ended within 0.03 Å of the higher symmetry of space group P-3m1.", "In its magnetic order, a distortion strains the crystal by up to 0.3% and shifts atoms by up to 0.03 Å, which is averaged out in the structure that is given.", "The crystal comes out as a metal with its U, which suits insulators: a U favours moments, and an order of charges or orbitals that would open a gap can be missed."]}, "run_times": {"this_property": ["HSE06 single point with band energies, 2 runs (30 atoms, 45 k-points, bands at 12 k-points, spin-polarised): 2.0 to 2.2 min each on 32 vCPUs (AMD EPYC).", "PBEsol+U single point, 6 runs (30 atoms, 9 k-points, spin-polarised): 12 to 16 s each on 4 vCPUs, summing to 91 s.", "PBEsol+U search for the lowest filling of the orbitals (30 atoms, 9 k-points, spin-polarised, light settings): 14 s on 4 vCPUs (AMD EPYC).", "Together these used 2.4 vCPU-hours."]}}